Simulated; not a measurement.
{"formula": "BaSr4Au2O8", "space_group": "I4/mmm", "property": "point defect", "of": {"defect": "interstitial H"}, "method": {"name": "r²SCAN supercell at one k-point, searched from several starting structures in PBEsol, corrected for its size, and set against HSE06's band edges", "program": "VASP 6.6.1, with our DFT code for the band edges and the permittivity, and pydefect 0.10.1 for the correction"}, "notes": ["Charges from +1 to −1 were calculated, in a supercell of 60 atoms whose images lie 10.7 Å apart. There, at one mean-value k-point, away from Γ, VASP relaxed eleven defect structures with PBEsol, and then, with r²SCAN, the best at each charge that the defect held. A relaxation stops, often at its first step in the second functional, once it is predicted to gain under 4 meV more in the first or 8 meV in the second, and that gain is counted. One that runs out of steps may have up to 50 meV left. The size correction (after Kumagai and Oba) uses a static permittivity of 12.4 to 13.4 by axis.", "The remaining notes are on the crystal's structure and ground state.", "In our tests on compounds of Rh, Ir, Pd, Pt or Au with oxygen or a halogen, the gap in r²SCAN was typically 30 to 50% narrower than HSE06's, which may itself be too wide."], "caution": "Some of these results are doubtful; see the notes after them.", "structure": {"cell": {"a": 8.434, "c": 6.584}, "sites": [["Ba", "2a", 0, 0, 0], ["Sr", "8h", 0.2784, 0.2784, 0], ["Au", "4d", 0, 0.5, 0.25], ["O", "16n", 0, 0.2603, 0.2432]], "relaxed_in": "r²SCAN", "starting_structure": "a calculated one, made by putting other elements into a structure from the Materials Project or the Crystallography Open Database and relaxing it with the learned potential PET-OMat"}, "values": {"host_band_gap_eV": 3.02, "stable_charges": [1, 0, -1], "transition_levels": [{"charges": "+1/0", "above_valence_band_eV": 2.1, "below_conduction_band_eV": 0.91, "kind": "electron localised at the defect"}, {"charges": "0/-1", "above_valence_band_eV": null, "below_conduction_band_eV": null}], "formation_energy_with_fermi_level_at_valence_band_top_eV": {"+1": -0.41, "0": 1.69, "-1": 4.25}, "formation_energy_with_fermi_level_in_mid_gap_eV": 1.1, "growth_for_these_energies": {"favours_the_defect": "most", "chemical_potentials_from_elements_at_0_K_eV": {"H": -1.42}, "in_equilibrium_with": ["elemental Au", "O₂ gas at 1000 K and 1 bar", "solid SrO from the Materials Project", "solid Ba(OH)₂ from the Materials Project"]}, "unpaired_electrons": {"+1": 0, "0": 1, "-1": 0}, "capture_of_a_carrier": {"charge_before": 0, "captures": "hole", "zero_phonon_line_eV": 2.1, "relaxation_energy_eV": 1.03, "mean_phonon_energy_meV": 61, "huang_rhys_factor": 17.0, "classical_barrier_to_nonradiative_capture_eV": 0.28, "emission_peak_if_radiative_eV": 1.07, "emission_width_at_300_K_eV": 0.65}}, "ground_state": {"method": "r²SCAN", "program": "our DFT code", "energy_above_hull_meV_per_atom": 0, "magnetic_order": "none"}, "notes_on_the_results": {"notes": ["Aligned by the mean electrostatic potential, HSE06's valence-band top lies 0.87 eV below r²SCAN's, and its conduction-band bottom 0.40 eV above r²SCAN's, whose gap is 1.74 eV with the supercell's settings. These values leave out spin–orbit coupling, which narrows the ground state's gap by 0.04 eV. Unless it is said below, a deep level stays put while those edges move, so its depth changes by that edge's shift.", "At the level (+1/0) the electron is localised on and around one Au (one with 4 O neighbours). Its energy is taken from the orbital that it fills, in the distorted cell with that orbital empty, since r²SCAN would spread it out, and moves with the conduction-band bottom from r²SCAN to HSE06. The level (0/−1) isn't settled, since if the localised electron comes out too deep, it comes out too near the conduction band. The crossing (+1/−1) doesn't depend on that, and lies 2.33 eV above the valence-band top.", "At a charge of +1, it has 1 O at 1.03 Å. At a charge of −1, it has 1 O at 1.02 Å, and one O atom has moved 0.9 Å away from it. At a charge of 0 the defect has the localised electron. 43% of its orbital is on one Au, with 49% in all on four O nearby. The Au's 4 bonds to O, of 1.98 to 2.05 Å, lengthen by between 0.09 and 0.22 Å.", "From H₂ gas at 1000 K and 1 bar, whatever else that would form, H⁺ costs −1.12 eV with the Fermi level at the valence-band top.", "At a charge of 0 the defect can capture a hole from the valence-band top, which frees 2.10 eV. The atoms then move, by 2.2 amu^½ Å in mass-weighted distance, and give 1.03 eV to phonons, so the emission peaks at 1.07 eV. Of that relaxation, 0.27 eV is the correction for the cell's size, mostly for the ions' polarisation beyond it. The motion and its forces are only those within the cell. By the forces that set off that motion, the phonons' mean energy is 61 meV, and so the Huang–Rhys factor is 17. That makes the band 0.59 eV wide at half its height in the cold, and 0.65 eV at 300 K. The two states' parabolas cross 0.28 eV up, which is the classical barrier to capture without light. Any error in HSE06's gap passes into these energies. Stiff modes rule the phonons' mean energy, so the Huang–Rhys factor is a lower bound. The hole is taken from its band's edge, though by this method it first traps itself in this crystal, by perhaps 0.27 eV, which would lower the zero-phonon line by as much. In our tests in GaN, this method's emission peaks were 0.15 to 0.9 eV too low.", "In r²SCAN the lowest state at a charge of −1 came from the proton's own structure, and lies 0.15 eV below the best from the other starting structures. From +1 to that state the H stays bonded to O, and one Au–O bond lengthens from 2.05 to 2.88 Å.", "H is bonded at −1 as it is at +1, so it isn't a hydride there, and the two electrons are on the host. By this method an electron also traps itself in the perfect crystal, by perhaps 0.25 eV, so no more than the rest of its depth binds it to the defect.", "These numbers aren't settled, and are only for information. Counted from the valence-band top, the runs put the level (0/−1) at 2.56 eV.", "H₂ and O₂ are taken as no richer than at 1000 K and 1 bar, and all else is at 0 K. Steam and hydrogen's other gaseous compounds are counted only as solids at 0 K, so in a crystal that hydrogen reduces easily the true formation energy is higher. With the Fermi level less than 0.41 eV above the valence-band top its energy is below zero, so it would form until it had pushed the Fermi level back.", "The charge 0 is stable by only 0.23 eV, which is within this method's error, so it may not be stable at all. Only its likeliest places were calculated, so a lower one may have been missed. Only the nearest neighbours are listed, so longer bonds may be left out. HSE06 often makes so wide a gap too narrow, by a few tenths of an eV or, in the widest, by over 2 eV, so levels may lie further from one edge or both than is given, and one just inside the true gap may be missed. The edges' error also passes into the formation energies of charged states, and of those with a shallow or localised carrier."], "on_the_method": {"known_error": "This sort of defect wasn't checked systematically, but donors' levels deeper than 0.1 eV were 0.4 eV from measured ones on average, and anion vacancies' 0.6 eV; formation energies were 0.5 eV off for Schottky and Frenkel pairs, nearly all in halides, and a like calculation of neutral oxygen vacancies was 0.8 eV off."}}, "run_times": {"this_property": ["Our DFT code, r²SCAN single point (15 atoms, 45 k-points): 9 s on 4 vCPUs (Intel Xeon).", "Our DFT code, HSE06 single point with band energies (15 atoms, 45 k-points, bands at 1 k-point): 44 s on 16 vCPUs (AMD EPYC).", "Our DFT code, r²SCAN single point with band energies (15 atoms, 5×5×5 k-mesh, bands at 4 k-points): 12 s on 4 vCPUs (Intel Xeon).", "Our DFT code, r²SCAN DFPT Γ-point phonons, permittivity and Born charges with their ground state (15 atoms, 4×4×4 k-mesh, further k-points of its own for the field's response): 43 s on 16 vCPUs (AMD EPYC).", "pydefect, finite-size charge corrections, 17 runs: 2 to 4 s each on 4 vCPUs (AMD EPYC), summing to 46 s.", "Its runs, timed or not, include those on the perfect crystal, and any on an element, but not those behind its hull of competing phases."]}}